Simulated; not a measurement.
{"title": "A matched pair for the selective deposition of Ru: Ru(EtCp)₂, with SiMe₃(NMe₂) as the inhibitor, on Ru(0001) and on ZnO", "precursor": "Ru(EtCp)₂ [bis(ethylcyclopentadienyl)ruthenium]", "inhibitor": "SiMe₃(NMe₂) [(dimethylamino)trimethylsilane]", "co-reactant": "H₂ [hydrogen]", "series": ["Selective deposition: Ru(EtCp)₂ [bis(ethylcyclopentadienyl)ruthenium], after SiMe₃(NMe₂) [(dimethylamino)trimethylsilane], on two surfaces. The first is bare Ru(0001), and the second is each member in turn"], "method": "Plane-wave PAW DFT, on periodic slabs. Learned potentials quenched any glass and proposed the poses and paths, and r²SCAN+rVV10 refined the lowest, so it gives the structures, bond lengths and charges. The other functionals' energies are single points on those structures, with hybrids only where the slab has a gap. A lower pose or path may exist, and only a few sorts of first reaction were searched. On a layer those were up to three sorts at what is left of the surface, and one attack on the inhibitor.", "known_errors": "Such calculations failed our test of whether they predict a measured selectivity. A kinetic rule, which we fixed beforehand, turned their energies into a call of growth on one surface, on the other, or with no selectivity. It was right for 22 of 50 published cases (44%), where always saying “no selectivity” is right for 25. Of the 25 selective cases it got 6 and had 3 backwards, and it called 9 of the other 25 selective. Where all the functionals agreed it was right for 19 of 38. On 24 further cases it got 11, as does that same guess. This tests the slabs, the energies and that rule together, and says nothing of any one energy's accuracy. The simpler comparisons of rates that are given here weren't tested themselves, and neither they nor the methods' agreement should be read as a forecast of whether or where a film grows. Each surface is one small, ideal patch, which is taken to stay as it is. A rate is that of the most reactive site that was found, however scarce, so a face with few such sites can seem as reactive as one with many. Steps, grain boundaries, dirt, later reactions, the precursor's decomposition in the gas and the growth of nuclei are left out, so a ratio of first steps' rates isn't a film's selectivity. This method's transition states missed our check against measurements: r²SCAN+rVV10 put 18 of 19, mostly of small molecules on silicon and metals, lower against the gas than experiments do, and was off by 0.38 eV on average (76% of their mean size, or 3.7 decades in a rate at 250 °C), and rev-vdW-DF2 by 0.30 eV (59%). A second check judged r²SCAN+rVV10's mean errors by pass marks that we fixed beforehand. Its measurements are mostly of small molecules, and its desorptions mostly of weakly bound ones, near 200 K. The 55 free-energy barriers to desorption from metals were 22% off, mostly too high, which passes, but is no better than guessing one value for all (rev-vdW-DF2 was 30% off, mostly too low, and misses). Without Au and Ag r²SCAN+rVV10's error is 32%, which would miss. The 31 on bare oxides and graphite were 18% off, which passes (rev-vdW-DF2 was 29% off, and misses). The 20 prefactors of desorption were 1.5 decades off, mostly too high, which only just passes, but is no better than guessing one value for all. The 16 free-energy barriers to a first reaction on metals were 26% off, mostly too low, which misses (rev-vdW-DF2 was 26% off, mostly too low, and misses). The 14 free-energy barriers to a layer's decomposition on metals were 51% off, mostly too high, which misses, and is no better than guessing one value for all (rev-vdW-DF2 was 50% off, and misses). The worst was four times too high, in a perfect layer that left its fragments no free site, and 3 more layers gave no value. The 10 chances that a precursor reacts at a collision were 4.2 decades off, too high in 8, which misses, and is no better than guessing one value for all (rev-vdW-DF2 was 4.0 decades off, too high in 8, and misses). About half of those references are our estimates from the dose that saturates a face, whereas the calculation is for its best site. The 12 chances that H₂ or CH₄ reacts at a collision with a metal were 1.6 decades off, too high in 12, which passes (rev-vdW-DF2 was 1.0 decades off, too high in 10, and passes). The 43 full layers' densities were 27% off, which misses. On metals the outcome was right for 42 of 43 molecules that react on heating, and 18 of 27 that leave whole, which misses. Another 5 of its slowest cases hadn't ended. No rate was checked for a precursor of Mo, Ru or Hf, on a native oxide, or for any precursor on a layer.", "definitions": "Energies are electronic ones, in eV, with no zero-point term. A binding energy, a top and a reaction energy count from the surface and the molecule apart, and are negative where they lie lower. A reaction's top is its highest saddle, or what stands in for one, and its products may lie higher still. Its barrier is that top above the whole molecule's bound state, as it's given. No barrier was searched between that state and the gas or a path's start, so the desorption barrier is taken as the binding's size. A reaction's values are those of the site where its path was followed, and its product may lie lower at another. A table of the fastest reaction's rates takes each method's own fastest at each temperature. But on a layer each reaction's way in from the gas was followed too, and gives the top where it's the harder step. A layer's loss counts from the intact layer, with any co-reactant apart. It's that of one of the better-held molecules, so a weaker one may go sooner, and the last ones later. A method that has no value for it is given r²SCAN+rVV10's in the fates. Those and the uptakes are a freshly dosed layer's, before any co-reactant. A star marks what is bound to the surface, and ·H a molecule or ligand that has taken up a hydrogen.", "rates": {"about": "Rates are by transition-state theory, from each named method's energies on r²SCAN+rVV10's structures, with a value for each temperature. The spread is the range of the methods' logarithms. rev-vdW-DF2 and optB88-vdW are close kin, so their agreement shows little. Gases are ideal, with their translation, rigid rotation, symmetry number and spin. Calculated vibrations are r²SCAN+rVV10's harmonic ones, of the whole molecule and of the surface's light atoms that it engages. A small imaginary one counts as real, and any under 50 cm⁻¹ is raised to that. Estimated vibrations come from a rule of ours, which turns a gas's rigid motions into soft vibrations and is fitted to calculated ones, so their prefactors are only typical ones. On 919 calculated states, most of them outside that fit, it misses the free energy's thermal part by 12% on average (about 13-fold in a rate at 280 °C), and by far more with bulky ligands, so it's shifted to match a like calculated state where there is one. For a bulky precursor that is bonded or reacting on an insulator's layer, that shift instead comes from fits of ours to how tightly its structure is held, made on about 4,000 calculated states. With each face left out in turn, they miss those states' thermal part by 5% on average (about threefold in a rate at 250 °C). They're less sure in the most crowded states, and at a top that is no saddle. On a conductor's layer the same fits are used, and are less sure, since they were made on insulators. They're corrected there by half of their mean miss on the clean face, for that precursor or else for others. Every site is taken to cover 0.2 nm², to match the calculated one, to ignore its neighbours and to trap each molecule that strikes it while it's empty. Desorption follows from that by detailed balance. “At once” marks a constant over kT/h, about 10¹³ s⁻¹, where this theory fails and no spread is given. A reaction's rate is how fast an unreacted site is converted for good, if that were its only reaction. A product can fall back until its by-product leaves, or until a further step uses it up, which is assumed to take a second. Only the time that a site spends unreacted is counted, so a rate can exceed that step's. A layer's group that leaves as a molecule counts as lost only once it's in the gas. An H atom that splits off an arriving molecule on a metal is assumed not to return. The rate includes the wait for a molecule, so it can't exceed the collisions, and methods that all reach that limit may still differ on the barrier. Tunnelling, other conformers and a weakly bound molecule's free gliding are left out, so the spread isn't the whole error. These are single steps on an ideal face, and not rates of growth.", "celsius": [150, 250, 350], "pressures_Pa": {"precursor": 10, "inhibitor": 100, "co-reactant": 100}}, "surfaces": {"Ru(0001)": {"is": "bare Ru(0001)", "work_function_eV": {"r²SCAN+rVV10": 5.15}}, "ZnO": {"is": "hydroxylated wurtzite ZnO(0001), with 5.6 bridging OH per nm²", "note": "The slab is undoped, so the field of the crystal's spontaneous polarisation isn't screened by carriers.", "slab's_band_edges_from_the_vacuum_eV": {"r²SCAN+rVV10": {"highest_filled": -4.23, "lowest_empty": -2.67}, "HSE06-D3(BJ)": {"highest_filled": -4.99, "lowest_empty": -2.13}}}}, "precursor_on_the_clean_surfaces": {"Ru(0001)": {"cell": "1.01 nm², 64 atoms before the gas, 3×3 k-points and 510 eV", "doubts": ["Some of these results are doubtful; see the notes after them."], "whole_molecule": {"held_by": "3 bonds between its Ru and the face's Ru and 5 bonds between its C and the face's Ru", "shortest_distances_Å": {"its Ru to the face's Ru": 2.56, "its C to the face's Ru": 2.14}, "its_most_stretched_bond": "Ru–C, by 114%", "bader_charge_of_the_bound_molecule_e": -0.38, "binding_energy_eV": {"r²SCAN+rVV10": -3.15, "rev-vdW-DF2": -2.7, "optB88-vdW": -2.62, "spread": "0.53 eV (17%)"}, "vibrations": "calculated", "desorption": {"log10_prefactor_per_second_at_250_C": 18.1, "log10_rate_constant_per_second": {"r²SCAN+rVV10": [-20.3, -13.0, -8.0], "rev-vdW-DF2": [-15.0, -8.6, -4.3], "optB88-vdW": [-14.0, -7.9, -3.7], "spread": [6.3, 5.1, 4.3]}}}, "fastest_reaction_by_r²SCAN+rVV10_at_250_C": {"equation": "Ru(EtCp)₂ → C₁₄H₁₇Ru* + H*, by C–H scission", "doubts": ["Its top is the highest structure on the lowest way through all that DFT's search calculated, and may be no true saddle.", "Some of these results are doubtful; see the notes after them."], "sort": "scission of one of its C–H bonds", "lengths_at_its_top_Å": {"C–H, parting": 1.44}, "bader_charge_of_the_gas's_atoms_at_its_end_e": -0.59, "reaction_energy_eV": {"r²SCAN+rVV10": -3.94, "rev-vdW-DF2": -3.44, "optB88-vdW": -3.31, "spread": "0.63 eV (16%)"}, "vibrations": "calculated", "log10_prefactor_per_second_at_250_C": 13.0, "notes_on_the_results": {"doubts": ["An approximate top stands in for its transition state, so its rate is rough.", "On its path the molecule comes near its periodic image, so the values include that contact."]}}, "other_reactions": [{"equation": "Ru(EtCp)₂ → Ru(EtCp)* + EtCp*", "no_result": "DFT followed it, but its top, its product or its rate was unsound, so its values are left out. As calculated it wasn't clearly faster than those that are given, though it might be."}], "notes_on_the_results": {"doubts": ["The bound molecule comes within 2.3 Å of its periodic image, so its energy includes that contact.", "The bound molecule has a bond far longer than in the gas (Ru–C, by 114%), so it's only loosely called whole. Its binding, and the barriers that count from it, are those of a molecule that has already opened or partly come apart."]}}, "ZnO": {"cell": "1.08 nm², 114 atoms before the gas, 1×1 k-points and 540 eV", "whole_molecule": {"held_by": "no bond or hydrogen bond, going by distances", "shortest_distances_Å": {"its H to the face's Zn": 2.54}, "bader_charge_of_the_bound_molecule_e": -0.03, "binding_energy_eV": {"r²SCAN+rVV10": -1.16, "rev-vdW-DF2": -0.85, "optB88-vdW": -1.2, "HSE06-D3(BJ)": -1.17, "ωB97M-V": -1.19, "spread": "0.35 eV (30%)"}, "vibrations": "calculated", "desorption": {"log10_prefactor_per_second_at_250_C": 17.7, "log10_rate_constant_per_second": {"r²SCAN+rVV10": [5.0, 7.5, 9.1], "rev-vdW-DF2": [8.7, 10.4, 11.6], "optB88-vdW": [4.6, 7.1, 8.8], "HSE06-D3(BJ)": [5.0, 7.4, 9.0], "ωB97M-V": [4.6, 7.2, 8.8], "spread": [4.1, 3.3, 2.8]}}}, "fastest_reaction_by_r²SCAN+rVV10_at_250_C": {"equation": "Ru(EtCp)₂ → Ru(EtCp)* + EtCp*", "doubts": ["Some of these results are doubtful; see the notes after them."], "sort": "scission of its Ru–EtCp bond", "lengths_at_its_top_Å": {"Ru–C, parting": 3.19, "Ru–O, forming": 2.13, "C–Zn, forming": 3.19}, "bader_charge_of_the_gas's_atoms_at_its_end_e": 0.07, "reaction_energy_eV": {"r²SCAN+rVV10": -0.74, "rev-vdW-DF2": -0.47, "optB88-vdW": -0.87, "HSE06-D3(BJ)": -0.83, "spread": "0.40 eV (54%)"}, "vibrations": "calculated", "log10_prefactor_per_second_at_250_C": 13.0, "notes_on_the_results": {"doubts": ["By r²SCAN+rVV10 at 250 °C its product mostly falls back, so its rate rests on the assumed further step, and would be higher if that is quicker.", "One of its bonds parts where no saddle was located, so its saddle is that of another stage.", "On its path the molecule comes near its periodic image, so the values include that contact."]}}, "other_reactions": [{"equation": "O–H* + Ru(EtCp)₂ → O–Ru(EtCp)* + EtCpH", "doubts": ["Some of these results are doubtful; see the notes after them."], "r²SCAN+rVV10": {"reaction_energy_with_the_by_product_in_the_gas_eV": 1.4}, "notes_on_the_results": {"doubts": ["A stretch of its way has no located saddle, and a higher one may lie there."]}}]}}, "inhibitor_on_the_clean_surfaces": {"Ru(0001)": {"cell": "1.01 nm², 64 atoms before the gas, 3×3 k-points and 510 eV", "whole_molecule": {"held_by": "1 bond between its N and the face's Ru", "shortest_distances_Å": {"its N to the face's Ru": 2.35}, "its_most_stretched_bond": "Si–N, by 5%", "bader_charge_of_the_bound_molecule_e": 0.03, "binding_energy_eV": {"r²SCAN+rVV10": -1.45, "rev-vdW-DF2": -1.1, "optB88-vdW": -1.15, "spread": "0.35 eV (24%)"}, "vibrations": "calculated", "desorption": {"log10_prefactor_per_second_at_250_C": 18.7, "log10_rate_constant_per_second": {"r²SCAN+rVV10": [1.7, 5.0, 7.2], "rev-vdW-DF2": [5.9, 8.4, 10.0], "optB88-vdW": [5.3, 7.9, 9.6], "spread": [4.2, 3.4, 2.8]}}}, "fastest_reaction_by_r²SCAN+rVV10_at_250_C": {"equation": "SiMe₃(NMe₂) → C₅H₁₄NSi* + H*, by C–H scission", "doubts": ["Some of these results are doubtful; see the notes after them."], "sort": "scission of one of its C–H bonds", "lengths_at_its_top_Å": {"C–H, parting": 1.45}, "bader_charge_of_the_gas's_atoms_at_its_end_e": -0.6, "reaction_energy_eV": {"r²SCAN+rVV10": -2.25, "rev-vdW-DF2": -1.81, "optB88-vdW": -1.68, "spread": "0.57 eV (25%)"}, "vibrations": "calculated", "log10_prefactor_per_second_at_250_C": 12.0, "notes_on_the_results": {"doubts": ["Its reaction energy is that of a lower form of the product, to which no way was calculated."]}}, "other_reactions": [{"equation": "SiMe₃(NMe₂) → SiMe₃* + NMe₂*", "doubts": ["Some of these results are doubtful; see the notes after them."], "r²SCAN+rVV10": {"reaction_energy_eV": -2.14}, "notes_on_the_results": {"doubts": ["No path was found.", "On its path the molecule comes near its periodic image, so the values include that contact.", "Its reaction energy is that of a lower form of the product, to which no way was calculated."]}}]}, "ZnO": {"cell": "1.08 nm², 114 atoms before the gas, 1×1 k-points and 540 eV", "doubts": ["Some of these results are doubtful; see the notes after them."], "whole_molecule": {"held_by": "1 bond between its N and the face's Zn", "shortest_distances_Å": {"its N to the face's Zn": 2.3}, "its_most_stretched_bond": "Si–N, by 4%", "bader_charge_of_the_bound_molecule_e": 0.02, "binding_energy_eV": {"r²SCAN+rVV10": -1.01, "rev-vdW-DF2": -0.62, "optB88-vdW": -0.89, "HSE06-D3(BJ)": -0.93, "ωB97M-V": -0.98, "spread": "0.39 eV (39%)"}, "vibrations": "calculated", "desorption": {"log10_prefactor_per_second_at_250_C": 19.0, "log10_rate_constant_per_second": {"r²SCAN+rVV10": [8.4, 10.4, 11.8], "rev-vdW-DF2": ["at once", "at once", "at once"], "optB88-vdW": [9.7, 11.5, 12.7], "HSE06-D3(BJ)": [9.2, 11.1, 12.4], "ωB97M-V": [8.7, 10.7, 12.0]}}}, "fastest_reaction_by_r²SCAN+rVV10_at_250_C": {"equation": "SiMe₃(NMe₂) → SiMe₃* + NMe₂*", "doubts": ["Some of these results are doubtful; see the notes after them."], "sort": "scission of its Si–NMe₂ bond", "lengths_at_its_top_Å": {"O–Si, forming": 3.44}, "bader_charge_of_the_gas's_atoms_at_its_end_e": 0.23, "reaction_energy_eV": {"r²SCAN+rVV10": -1.89, "rev-vdW-DF2": -1.59, "optB88-vdW": -1.82, "HSE06-D3(BJ)": -2.0, "spread": "0.41 eV (22%)"}, "vibrations": "calculated and estimated", "log10_prefactor_per_second_at_250_C": 11.6, "notes_on_the_results": {"doubts": ["Its top has no imaginary vibration among the atoms that were moved, so it's very flat, or needs more of the face to move.", "Its top is that of an earlier step, on the one way that DFT traced back from its path's start, and another way might be lower.", "Its reaction energy is that of a lower form of the product, to which no way was calculated."]}}, "other_reactions": [{"equation": "O–H* + SiMe₃(NMe₂) → O–SiMe₃* + HNMe₂", "r²SCAN+rVV10": {"reaction_energy_with_the_by_product_in_the_gas_eV": -0.9, "the_same_with_the_product_settled_to_a_lower_form_which_the_rates_do_not_use_eV": -1.03}, "notes_on_the_results": {"doubts": ["A path with a saddle 0.42 eV lower was passed over, for its poorer product or its other stages."]}}], "notes_on_the_results": {"doubts": ["The face has rearranged under the bound molecule, in that 4 of its Zn–O bonds parted. The binding includes that, and no barrier to it was searched for."]}}}, "inhibitor_layers": {"Ru(0001)": {"form": "a layer of SiC₅H₁₄N from SiMe₃(NMe₂), held by C–Ru and N–Ru bonds (SiMe₃(NMe₂) → SiC₅H₁₄N* + ½ H₂)", "molecules_in_the_cell": 3, "molecules_per_nm2": 1.9, "height_Å": 5.4, "bonds_to_the_face": {"C–Ru": {"for_each_molecule": 3.0, "mean_Å": 2.33}, "N–Ru": {"for_each_molecule": 1.0, "mean_Å": 2.34}}, "share_of_the_face_hidden_from_above": 0.8, "widest_opening_from_above_Å": 1.8, "widest_opening_with_one_missing_Å": 7.6, "energy_of_adding_the_first_eV": {"r²SCAN+rVV10": -1.65, "rev-vdW-DF2": -1.35, "optB88-vdW": -1.29, "spread": "0.36 eV (22%)"}, "loss_by_heat": {"equation": "C₅H₁₄NSi* → CH₂* + C₄H₁₂NSi*", "doubts": ["Only the scission of one of each molecule's Si–C bonds was searched. Its other bonds may part far sooner.", "Some of these results are doubtful; see the notes after them."], "reaction_energy_eV": {"r²SCAN+rVV10": -0.73, "rev-vdW-DF2": -0.68, "optB88-vdW": -0.59, "spread": "0.14 eV (19%)"}, "vibrations": "calculated and estimated", "log10_rate_of_crossing_its_top_per_molecule_per_second": {"r²SCAN+rVV10": [10.1, 10.6, 11.0], "rev-vdW-DF2": [10.3, 10.8, 11.1], "optB88-vdW": [9.4, 10.1, 10.5], "spread": [0.9, 0.7, 0.6]}, "notes_on_the_results": {"doubts": ["By r²SCAN+rVV10 at 250 °C its product mostly falls back, so its rate of crossing is an upper limit on its decomposing by this path.", "Another proposed path, which might be lower, came to nothing in DFT.", "In C₅H₁₄NSi* → CH₂* + C₄H₁₂NSi* nothing was followed to the gas. Its products were reached by no joined path, and may still lie far above their lowest places. So the molecule may decompose nearly as fast as it crosses that top.", "Its reaction energy is that of a lower form of the product, to which no way was calculated."]}}, "loss_by_H₂": {"equation": "C₅H₁₄NSi* + H₂ → SiMe₃(NMe₂) + H*", "doubts": ["Some of these results are doubtful; see the notes after them."], "reaction_energy_with_the_by_product_in_the_gas_eV": {"r²SCAN+rVV10": 0.61, "rev-vdW-DF2": 0.45, "optB88-vdW": 0.54, "spread": "0.16 eV (26%)"}, "vibrations": "calculated", "log10_rate_per_molecule_per_second": {"r²SCAN+rVV10": [-1.6, 2.5, 4.5], "rev-vdW-DF2": [1.6, 3.6, 3.9], "optB88-vdW": [2.0, 3.4, 3.5], "spread": [3.6, 1.1, 1.0]}, "notes_on_the_results": {"doubts": ["Its path passes through a minimum at -1.14 eV in r²SCAN+rVV10, and its rate includes the wait there, with another state's vibrations standing in for that minimum's.", "This is of H₂'s binding. The face has rearranged under the bound molecule, in that 2 of its Ru–C and 1 of its Ru–H bonds parted. The binding includes that, and no barrier to it was searched for.", "This is of H₂'s binding. The bound molecule has a bond far longer than in the gas (H–H, by 31%), so it's only loosely called whole.", "The layer is crowded, in that its weakest molecule gains 0.4 eV less than a lone one in r²SCAN+rVV10. Any one molecule's loss can relieve that, so a fast loss may only thin the layer."]}}}, "ZnO": {"form": "a layer of SiC₃H₉ from SiMe₃(NMe₂), held by Si–O bonds, in place of some of the face's H (SiMe₃(NMe₂) + H* → SiC₃H₉* + C₂H₇N)", "molecules_in_the_cell": 4, "molecules_per_nm2": 2.8, "height_Å": 3.6, "bonds_to_the_face": {"Si–O": {"for_each_molecule": 1.0, "mean_Å": 1.63}}, "share_of_the_face_hidden_from_above": 0.9, "widest_opening_from_above_Å": 0.9, "widest_opening_with_one_missing_Å": 5.7, "face's_protons_left_in_the_cell": {"O–H": 4}, "energy_of_adding_the_first_eV": {"r²SCAN+rVV10": -1.04, "rev-vdW-DF2": -0.88, "optB88-vdW": -1.02, "HSE06-D3(BJ)": -1.12, "ωB97M-V": -1.05, "spread": "0.24 eV (23%)"}, "loss_by_heat": {"equation": "C₃H₉OSi* + H* → C₃H₁₀OSi", "doubts": ["Some of these results are doubtful; see the notes after them."], "note": "In r²SCAN+rVV10 its top is crossed far faster than this, and the rate is set by the escape of what leaves.", "reaction_energy_with_the_by_product_adsorbed_eV": {"r²SCAN+rVV10": 1.19, "rev-vdW-DF2": 0.95, "optB88-vdW": 1.01, "HSE06-D3(BJ)": 1.17, "spread": "0.24 eV (20%)"}, "reaction_energy_with_the_by_product_in_the_gas_eV": {"r²SCAN+rVV10": 2.76, "rev-vdW-DF2": 2.33, "optB88-vdW": 2.65, "HSE06-D3(BJ)": 2.84, "spread": "0.51 eV (18%)"}, "vibrations": "calculated", "log10_rate_per_molecule_per_second": {"r²SCAN+rVV10": [-13.7, -7.6, -3.5], "rev-vdW-DF2": [-8.5, -3.4, 0.0], "optB88-vdW": [-12.4, -6.5, -2.6], "HSE06-D3(BJ)": [-14.6, -8.4, -4.1], "spread": [6.1, 5.0, 4.1]}, "notes_on_the_results": {"doubts": ["Its saddle is very loose, or another motion's."]}}, "notes_on_the_results": {"doubts": ["The direct exchange is slow. This form is taken to come instead from the faster scission of the Si–N bond, whose amide then takes a proton of the face's and leaves as the amine, by steps whose barriers weren't calculated."]}}}, "precursor_on_a_full_layer": {"Ru(0001)": {"note": "These take the layer as given, though r²SCAN+rVV10 doesn't show it to stay at 150 or 250 or 350 °C.", "not_searched": ["The clean face's reaction Ru(EtCp)₂ → Ru(EtCp)* + EtCp* wasn't searched here."], "whole_molecule": {"held_by": "no bond or hydrogen bond, going by distances", "shortest_distances_Å": {"its H to an inhibitor's H": 2.06}, "height_of_its_Ru_above_the_undisturbed_layer's_highest_heavy_atom_Å": 2.9, "bader_charge_of_the_bound_molecule_e": -0.01, "binding_energy_eV": {"r²SCAN+rVV10": -0.63, "rev-vdW-DF2": -0.56, "optB88-vdW": -0.82, "spread": "0.26 eV (41%)"}, "vibrations": "estimated", "desorption": {"log10_rate_constant_per_second": {"r²SCAN+rVV10": [12.0, "at once", "at once"], "rev-vdW-DF2": [12.8, "at once", "at once"], "optB88-vdW": [9.8, 11.4, 12.5], "spread": [3.0, null, null]}}}, "fastest_reaction_by_r²SCAN+rVV10_at_250_C": {"equation": "Ru(EtCp)₂ → C₁₄H₁₇Ru* + H*, by C–H scission", "doubts": ["Some of these results are doubtful; see the notes after them."], "sort": "scission of one of its C–H bonds", "lengths_at_its_top_Å": {"C–H, parting": 1.51}, "reaction_energy_eV": {"r²SCAN+rVV10": -0.47, "rev-vdW-DF2": -0.14, "optB88-vdW": -0.47, "spread": "0.33 eV (70%)"}, "vibrations": "estimated", "log10_prefactor_per_second_at_250_C": 12.6, "notes_on_the_results": {"doubts": ["By r²SCAN+rVV10 at 250 °C its H could return within a second, so its rate holds only if that H is carried off.", "The search moved inhibitors by up to 2.6 Å across the face, and the energies include that. No barrier to those moves was calculated, so the layer may block more than this shows."]}}}, "ZnO": {"cell": "1.44 nm², with 200 atoms in the slab and its layer, 1×1 k-points and a cutoff of 540 eV", "whole_molecule": {"held_by": "no bond or hydrogen bond, going by distances", "shortest_distances_Å": {"its C to an inhibitor's H": 2.73}, "height_of_its_Ru_above_the_undisturbed_layer's_highest_heavy_atom_Å": 4.5, "bader_charge_of_the_bound_molecule_e": 0.0, "binding_energy_eV": {"r²SCAN+rVV10": -0.51, "rev-vdW-DF2": -0.46, "optB88-vdW": -0.67, "HSE06-D3(BJ)": -0.55, "spread": "0.21 eV (41%)"}, "vibrations": "estimated", "desorption": {"log10_rate_constant_per_second": {"r²SCAN+rVV10": ["at once", "at once", "at once"], "rev-vdW-DF2": ["at once", "at once", "at once"], "optB88-vdW": [11.6, 12.9, "at once"], "HSE06-D3(BJ)": ["at once", "at once", "at once"]}}}}}, "precursor_on_a_layer_with_one_molecule_missing": {"Ru(0001)": {"note": "These take the layer as given, though r²SCAN+rVV10 doesn't show it to stay at 150 or 250 or 350 °C.", "not_searched": ["No further reaction was searched, since in the learned potential the precursor reacts freely with the face itself."], "whole_molecule": {"held_by": "bonding of its Ru to the face's Ru, bonding of its H to the face's Ru and bonding of its C to the face's Ru", "shortest_distances_Å": {"its H to the face's Ru": 1.79, "its Ru to the face's Ru": 2.47}, "height_of_its_Ru_above_the_undisturbed_layer's_highest_heavy_atom_Å": -2.6, "bader_charge_of_the_bound_molecule_e": -0.33, "binding_energy_eV": {"r²SCAN+rVV10": -0.91, "rev-vdW-DF2": -0.58, "optB88-vdW": -0.83, "spread": "0.33 eV (36%)"}, "vibrations": "estimated", "desorption": {"log10_prefactor_per_second_at_250_C": 18.0, "log10_rate_constant_per_second": {"r²SCAN+rVV10": [6.7, 8.9, 10.3], "rev-vdW-DF2": [10.6, 12.0, 13.0], "optB88-vdW": [7.6, 9.6, 10.9], "spread": [3.9, 3.1, 2.7]}}}, "fastest_reaction_by_r²SCAN+rVV10_at_250_C": {"equation": "Ru(EtCp)₂ → C₁₄H₁₇Ru* + H*, by C–H scission", "doubts": ["Some of these results are doubtful; see the notes after them."], "sort": "scission of one of its C–H bonds", "lengths_at_its_top_Å": {"C–H, parting": 1.4}, "reaction_energy_eV": {"r²SCAN+rVV10": -1.36, "rev-vdW-DF2": -0.99, "optB88-vdW": -1.31, "spread": "0.37 eV (27%)"}, "vibrations": "estimated", "notes_on_the_results": {"doubts": ["By r²SCAN+rVV10 at 250 °C its H could return within a second, so its rate holds only if that H is carried off.", "Its saddle wasn't followed down to the reactants and the products."]}}}, "ZnO": {"cell": "1.44 nm², with 188 atoms in the slab and its layer, 1×1 k-points and a cutoff of 540 eV", "not_searched": ["The products of scission of its Ru–EtCp bond didn't keep their bonds as DFT relaxed them."], "whole_molecule": {"held_by": "no bond or hydrogen bond, going by distances", "shortest_distances_Å": {"its Ru to the face's H": 2.72}, "height_of_its_Ru_above_the_undisturbed_layer's_highest_heavy_atom_Å": 0.8, "bader_charge_of_the_bound_molecule_e": 0.01, "binding_energy_eV": {"r²SCAN+rVV10": -1.04, "rev-vdW-DF2": -0.84, "optB88-vdW": -1.21, "HSE06-D3(BJ)": -1.08, "spread": "0.37 eV (36%)"}, "vibrations": "estimated", "desorption": {"log10_prefactor_per_second_at_250_C": 18.2, "log10_rate_constant_per_second": {"r²SCAN+rVV10": [7.2, 9.4, 10.8], "rev-vdW-DF2": [9.5, 11.2, 12.3], "optB88-vdW": [5.1, 7.6, 9.3], "HSE06-D3(BJ)": [6.7, 8.9, 10.4], "spread": [4.4, 3.6, 3.0]}}}}}, "comparison": {"about": "These are calculated steps on ideal slabs, and no forecast of whether or where a film grows, even where the methods agree. A rule that we built on such steps called 22 of 50 published cases of selective deposition rightly (44%), where always saying “no selectivity” gets 25. What follows comes from the same states as the rates above. The precursor's uptake is how often an empty site gains it for at least a second. Where the bound molecule stays that long, every collision is assumed to count, less any that a calculated saddle before that state turns back. Otherwise it's the collisions times the chance of its likeliest reaction that leaves its central atom there. It has a range where a product can fall back or carry that atom off, or where the whole molecule, if it ignored its neighbours, would fill most sites but leaves within a second, as the further step that uses that state up takes a second or no time. Where r²SCAN+rVV10 has a by-product leave within that second, its calculated exit is the further step, and gives no range. By our own criterion the inhibitor stays where a lone molecule takes the layer's form within 100 s at 100 Pa, and then can't return to the gas within a second. A form that loses an H to a metal, or an acidic one to a bare metallic nitride's N or a metal's adsorbed O (whose hop to the metal is assumed), stays instead unless it's over 0.2 eV uphill in free energy, with that H adsorbed or gone as H₂ at 0.1 Pa, and always where we lack the H's energy. The layer is then taken to be complete, unless heat removes one of its molecules, or takes one over the top of a scission on a metal (other than a β hydrogen's), within a second, which may only thin it, and the precursor then has no rate. Nor has it where a form that wouldn't last crosses such a top, or loses one of two fragments other than H, sooner than it returns to the gas. Otherwise, where no form stays the surface is taken to be clean, though a few molecules may still break there, and where only another form does, whose layer wasn't calculated, the precursor has no rate. A layer is full by our own cut-off on what a further molecule gains, and a missing molecule's site is as it was before the inhibitor came. Further bonds, cross-links and reactions of a molecule's leftover ligands are left out, and only a few sorts of loss were searched. A form that has given off a by-product is assumed not to return, though on a hydroxylated oxide it might, by taking a neighbouring OH's proton.", "the_inhibitor's_fate": {"Ru(0001)": {"note": "These leave out a possible way of decomposing, which wasn't searched.", "r²SCAN+rVV10": ["thins or decomposes", "thins or decomposes", "thins or decomposes"], "rev-vdW-DF2": ["thins or decomposes", "thins or decomposes", "thins or decomposes"], "optB88-vdW": ["thins or decomposes", "thins or decomposes", "thins or decomposes"]}, "ZnO": {"r²SCAN+rVV10": ["stays", "stays", "stays"], "rev-vdW-DF2": ["reacts too slowly to stay", "reacts too slowly to stay", "reacts too slowly to stay"], "optB88-vdW": ["stays", "stays", "stays"], "HSE06-D3(BJ)": ["stays", "stays", "stays"]}}, "log10_of_the_precursor's_uptake_on_Ru(0001)_over_that_on_ZnO": {"without the inhibitor": {"r²SCAN+rVV10": [10.4, "9.2 to 11.3", "8.5 to 11.3"], "rev-vdW-DF2": [14.5, "12.6 to 13.9", "11.3 to 13.1"], "optB88-vdW": [9.2, "8.4 to 10.0", "7.7 to 9.7"], "spread": [5.3, 4.2, 3.6]}}, "at_250_C": {"the inhibitor": "By r²SCAN+rVV10, on Ru(0001) the inhibitor thins or decomposes, and on ZnO it stays. On Ru(0001) heat breaks up a better-held molecule of the layer in very roughly 10^-11 s (C₅H₁₄NSi* → CH₂* + C₄H₁₂NSi*, -0.7 eV), though its fragments may rejoin. What that leaves can differ from the calculated gap. On Ru(0001) H₂ removes a better-held molecule of the layer in about 10^-3 s (C₅H₁₄NSi* + H₂ → SiMe₃(NMe₂) + H*, +0.6 eV), which may only thin it, as it's crowded. What that leaves can differ from the calculated gap. On ZnO the layer is taken to form by a scission of Si–N and then the amine's leaving, whose barriers weren't all calculated. On ZnO no rate is given for the layer's loss by H₂. By rev-vdW-DF2, on ZnO it reacts too slowly to stay.", "without the inhibitor": "By r²SCAN+rVV10, on Ru(0001) the precursor binds by 3.2 eV and stays, and is assumed to be taken up at every collision, which is an upper limit, as any barrier on its way in is left out. On Ru(0001) its bound state already has a bond far longer than in the gas, and so is partly reacted. On ZnO the precursor is taken up by reacting (Ru(EtCp)₂ → Ru(EtCp)* + EtCp*), at about 10^-7 s⁻¹, or at about 10^-5 s⁻¹ if that product, which can fall back, is used up at once. On ZnO part of that reaction's way has no calculated top, so the rate may be too high. Its calculated uptake is at least tenfold faster on Ru(0001) by all 3 methods."}}}